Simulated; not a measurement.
{"formula": "Ag3BiCd2O6", "space_group": "C2/m", "property": "point defect", "of": {"defect": "interstitial H"}, "method": {"name": "r²SCAN supercell at one k-point, searched from several starting structures in PBEsol, corrected for its size, and set against HSE06's band edges", "program": "VASP 6.6.1, with our DFT code for the band edges and the permittivity, and pydefect 0.10.1 for the correction", "known_error": "Hydrogen's levels were 0.07 eV from measured ones on average in eight semiconductors; formation energies were 0.5 eV off for Schottky and Frenkel pairs, nearly all in halides, and a like calculation of neutral oxygen vacancies was 0.8 eV off; those tests had no host whose gap r²SCAN closes."}, "notes": ["Charges from +1 to −1 were calculated, in a supercell of 48 atoms whose images lie 9.5 Å apart. There, at one mean-value k-point, away from Γ, VASP relaxed 13 defect structures with PBEsol, and then, with r²SCAN, the best at each charge that the defect held. A relaxation stops, often at its first step in the second functional, once it is predicted to gain under 4 meV more in the first or 8 meV in the second, and that gain is counted. One that runs out of steps may have up to 50 meV left. The size correction (after Kumagai and Oba) uses a static permittivity of 7.0 to 9.0 by axis, from our DFT code's perturbation theory with r²SCAN. That functional gives this crystal next to no gap, so the permittivity is a rough one, from a coarse k-mesh that avoids the points of high symmetry, and with the response to a field in HSE06.", "Only its likeliest places were calculated, so a lower one may have been missed. Only the nearest neighbours are listed, so longer bonds may be left out.", "The values leave out spin–orbit coupling.", "The remaining notes are on the crystal's structure and ground state.", "r²SCAN puts Cu's and Ag's filled d levels too high, so such a compound's gap is typically 0.8 to 1.5 eV too narrow, and can close."], "caution": "Some of these results are doubtful; see the notes after them.", "structure": {"cell": {"a": 5.834, "b": 10.142, "c": 6.689, "beta": 107.87}, "sites": [["Ag", "2a", 0, 0, 0], ["Ag", "4g", 0, 0.3494, 0], ["Bi", "2d", 0, 0.5, 0.5], ["Cd", "4h", 0, 0.1669, 0.5], ["O", "4i", 0.1289, 0, 0.3252], ["O", "8j", 0.0926, 0.3454, 0.325]], "relaxed_in": "r²SCAN", "starting_structure": "a guess, made by putting other elements into another crystal's structure, and relaxing or resizing it with learned potentials"}, "values": {"host_band_gap_eV": 0.75, "stable_charges": [1, 0], "further_charges_may_be_stable": true, "transition_levels": [{"charges": "+1/0", "above_valence_band_eV": null, "below_conduction_band_eV": null}], "formation_energy_with_fermi_level_at_valence_band_top_eV": {"+1": -0.04, "0": null}, "formation_energy_with_fermi_level_in_mid_gap_eV": 0.33, "growth_for_these_energies": {"chemical_potentials_from_elements_at_0_K_eV": {"H": -1.36}, "in_equilibrium_with": ["elemental Ag", "solid CdO from the Materials Project", "solid Bi₂CdO₄ from the Materials Project", "solid Cd(OH)₂ from the Materials Project"]}}, "ground_state": {"method": "r²SCAN", "program": "our DFT code", "energy_above_hull_meV_per_atom": 0, "magnetic_order": "none"}, "notes_on_the_results": {"notes": ["Aligned by the mean electrostatic potential, HSE06's valence-band top lies 0.64 eV below r²SCAN's, and its conduction-band bottom 0.17 eV above r²SCAN's, whose bands overlap by 0.05 eV with the supercell's settings. Since its bands meet or nearly do, r²SCAN's edges needn't be the same states as HSE06's, so whatever rests on them is rough. Unless it is said below, a deep level stays put while those edges move, so its depth changes by that edge's shift.", "The level (+1/0) isn't settled: at a charge of 0, not every starting structure settled in the search for a distortion that traps its electron. It isn't known whether the defect can turn negative.", "At a charge of +1, it has 1 O at 0.98 Å, and one Ag atom has moved 0.9 Å away from it.", "By these energies the crystal can't form from O₂ at 1000 K and 1 bar (−1.10 eV for O), so the growth that needs the least of that gas is taken, whether or not it is the best. From H₂ gas at 1000 K and 1 bar, whatever else that would form, H⁺ costs −0.69 eV with the Fermi level at the valence-band top.", "These further numbers aren't settled. A state at a charge of 0 isn't counted, since some of the charge is in a band. If it is counted, then by r²SCAN's own states, at +1, 0 and −1, (+1/0) lies 0.18 eV inside the conduction band. A carrier in a wide orbital is counted from its band edge there, and moves with it from r²SCAN to HSE06. The energy of so spread an electron depends on the cell. At its one k-point, the perfect crystal's lowest empty level lies 0.48 eV above the conduction-band bottom.", "These numbers aren't settled, and are only for information. With the Fermi level at the valence-band top, the formation energy came out at 0.46 eV or less at a charge of 0. A bound isn't a run's energy, but that of the next charge with a weakly bound carrier added.", "Steam and hydrogen's other gaseous compounds are counted only as solids at 0 K, so in a crystal that hydrogen reduces easily the true formation energy is higher. With the Fermi level less than 0.04 eV above the valence-band top its energy is below zero, so it would form until it had pushed the Fermi level back."]}, "run_times": {"this_property": ["Our DFT code, r²SCAN single point (12 atoms, 48 k-points): 8 s on 4 vCPUs (AMD EPYC).", "Our DFT code, HSE06 single point with band energies, 2 runs (12 atoms, 100 k-points, bands at 5 k-points): 2.2 to 2.4 min each on 16 vCPUs (AMD EPYC).", "Our DFT code, HSE06 single point (12 atoms, 100 k-points): 90 s on 16 vCPUs (AMD EPYC).", "Our DFT code, r²SCAN single point with band energies (12 atoms, 100 k-points, bands at 4 k-points): 13 s on 4 vCPUs (AMD EPYC).", "Our DFT code, r²SCAN DFPT permittivity and Born charges with their ground state (12 atoms, 45 k-points): 2.7 min on 16 vCPUs (AMD EPYC).", "Our DFT code, HSE06 DFPT permittivity and Born charges with their ground state (12 atoms, 45 k-points): 27 min on 16 vCPUs (AMD EPYC).", "Our DFT code, r²SCAN DFPT Γ-point phonons with their ground state (12 atoms, 45 k-points): 15 min on 16 vCPUs (AMD EPYC).", "pydefect, finite-size charge corrections, 14 runs: 2 to 3 s each on 4 vCPUs (AMD EPYC), summing to 33 s.", "Its runs, timed or not, include those on the perfect crystal, and any on an element, but not those behind its hull of competing phases."]}}